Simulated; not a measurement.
{"kind": "a ferroelectric domain wall's energy and its barrier to moving", "material": "Hf₀.₅Zr₀.₅O₂ (ordered, in planes that alternate along c)", "phase": "the polar orthorhombic phase (Pca2₁), with its long axis a, its polar and spacer layers of oxygen stacked along b, and its polar axis c. Its non-polar parent is taken as the cubic fluorite", "condition": "a bulk crystal strained across its polar axis, by +2% in both directions, with c relaxed, as in a film", "wall": "180° wall on (010), with the tetragonal pattern reversed and the polar layers in register, which is locally Pbca", "domains": "B is A under the operation (a,b,−c) about a cation's site of the cubic fluorite. The tetragonal pattern is the oxygen columns' alternating shift along a.", "route": "As the wall moves, the threefold oxygens pass through the cations' plane, into the next tetrahedron along c. A layer that is half switched shears towards the monoclinic phase, and isn't counted as a form of this wall.", "method": "Plane-wave PAW DFT at 0 K, with no applied field and no zero-point energy, in our DFT code, whose builds are named with the runs below. The main method is r²SCAN+rVV10, on whose forces the structures were relaxed. The periodic cell has 132 sites and two walls, and is 57 Å long. Its first two vectors are the single domain's, and its third was free, under that domain's own stress, so that the energies are enthalpies. The two domains were joined at a plane and relaxed, from 1 start. The learned potential PET-MAD then relaxed 15 shaken or shifted copies of one wall, and found no other low form that passed our tests, which bar a sheared one. The step is a climbing elastic band of 9 images, on which one wall moves by 5.14 Å to its next like place, everywhere at once. PET-MAD relaxed 4 starting paths, and DFT 2 of them, with steps that the potential proposed. The barrier counts from the wall's own form, and a band can pass a monoclinic layer that lies lower than its images show. For those starts and steps, a rough term for long-range electric fields was added to the potential. All that was done again in r²SCAN and PBEsol, each from its own relaxed crystal. The values in LDA and HSE06 are single points on the main method's structures, stretched to each one's own lattice, which tend to agree better than separate relaxations would. Our DFT code's energies are on a 4×4×1 k-mesh through Γ, where the relaxations had it shifted, at a cutoff of 540 eV (510 in HSE06). Its search for lower electronic states was on for each of those points, which were closed shells, without spin. A real wall moves far more easily, by small nuclei and with the help of heat.", "numerical_checks": "In a few early wurtzites and PbTiO₃, VASP's wall energies and barriers on the same structures lay within 3% of these. In 19 walls a search three times as wide changed no energy by over 0.1%, and lowered no barrier by over 3.4 mJ/m² (7%). In short cells of 17 wurtzites and PbTiO₃ the RPA's wall energies lay 3 to 14% over r²SCAN's, and its barriers within 9%. In AgI, CuI and CuBr its energies were 25 to 290% higher, and its barriers up to 41%. In nine fluorites its energies lay within 3%, but for the Pbca wall's, which were about 10 mJ/m² (35 to 71%) lower, and its barriers were up to 54% higher. In longer cells GaN's values moved by under 1%, and the energy and barrier of PbTiO₃'s 90° wall by 1.5 and 11%.", "series": ["The 180° wall on (010), with the tetragonal pattern reversed and the polar layers in register, which is locally Pbca, moving so that the threefold oxygens pass through the cations' plane, into the next tetrahedron along c, in bulk Hf₀.₅Zr₀.₅O₂ (ordered, in planes that alternate along c) that is strained across its polar axis, changing the biaxial strain"], "lab_check": "No measured wall energy, barrier or binding energy was found for HfO₂ or ZrO₂, so these values are unchecked. Of the first twelve 180° walls calculated in Hf₀.₅Zr₀.₅O₂, the main method's lowest is the one that is locally Pbca, which is the one that has been imaged (PMC8814215). That is a weak test, since earlier calculations agree. A preprint's line scans find more La at two of HfO₂'s walls than in the domains (arXiv:2603.15041), and our mark, set beforehand, was that La paired with a vacancy binds by over 0.05 eV at more than half of the walls. It does so at four of the six that were calculated, one of them by only 0.07 eV, and the other two give no binding, since the vacancy hops. That too is weak, as it tests only a sign, and our rule for telling a hop was settled after those runs.", "wall_energy_mJ_per_m2": {"r²SCAN+rVV10": 17.3, "r²SCAN": 36.0, "PBEsol": 18.3, "LDA": 0.2, "HSE06": 43.2}, "barrier_to_one_step_mJ_per_m2": {"r²SCAN+rVV10": 232.6, "r²SCAN": 245.8, "PBEsol": 225.8, "LDA": 230.3, "HSE06": 273.4}, "agreement": "The methods agree on the sign of the wall's energy, and span 100% of the largest value. The methods agree on the sign of the barrier, and span 17% of the largest value.", "frame": "The wall lies in the xy plane, with the domain A above it and B below, and a step moves it upwards, so that B grows. From the non-polar parent, A's cations are shifted against its anions towards +x, and B's towards −x, and at a 90° wall both towards +z as well. A row is a line of atoms along x.", "in_r²SCAN+rVV10": {"single_domain": {"lattice_Å": {"a": 5.356, "b": 5.14, "c": 5.005}, "tensile_stress_GPa": {"a": 8.1, "b": 8.8, "c": 0.0}, "change_of_polarisation_as_the_wall_passes_by_Berry_phases_µC_per_cm2": 140.5}, "expansion_across_the_wall_pm": -4, "offset_of_A's_cation_lattice_from_B's_along_x_and_y_pm": [-9, 0], "rows_across_the_wall": {"columns": "element, height above the wall (Å), shift along x (Å) from the middle of its four cations in the cubic parent", "rows": ["O -7.7 0.538", "O -7.7 0.541", "O -5.1 -0.005", "O -5.1 -0.003", "O -2.6 0.579", "O -2.6 0.592", "O 0.0 0.013", "O 0.0 -0.014", "O 2.6 -0.592", "O 2.6 -0.579", "O 5.1 0.004", "O 5.1 0.004", "O 7.7 -0.541", "O 7.7 -0.538"]}, "bonds_and_charges": {"about": "An ion's neighbours are the counter-ions within 1.27 times the mean of its three shortest bonds.", "in_a_domain": {"O": {"least_and_most_Bader_charge": [-1.36, -1.34]}, "Hf": {"ions_by_number_of_neighbours": {"7": 2}, "shortest_mean_longest_bond_Å": [2.049, 2.164, 2.309], "least_and_most_Bader_charge": [2.73, 2.73]}, "Zr": {"ions_by_number_of_neighbours": {"7": 2}, "shortest_mean_longest_bond_Å": [2.048, 2.18, 2.318], "least_and_most_Bader_charge": [2.7, 2.7]}}, "within_2.9_Å_of_the_wall": {"O": {"least_and_most_Bader_charge": [-1.37, -1.34]}, "Hf": {"ions_by_number_of_neighbours": {"7": 2}, "shortest_mean_longest_bond_Å": [2.054, 2.161, 2.228], "least_and_most_Bader_charge": [2.74, 2.74]}, "Zr": {"ions_by_number_of_neighbours": {"7": 2}, "shortest_mean_longest_bond_Å": [2.051, 2.176, 2.241], "least_and_most_Bader_charge": [2.7, 2.7]}}, "the_same_at_the_top_of_the_step": {"Hf": {"ions_by_number_of_neighbours": {"6": 1, "7": 2}, "shortest_mean_longest_bond_Å": [2.031, 2.153, 2.248], "least_and_most_Bader_charge": [2.72, 2.74]}, "Zr": {"ions_by_number_of_neighbours": {"6": 1, "7": 2}, "shortest_mean_longest_bond_Å": [2.03, 2.168, 2.264], "least_and_most_Bader_charge": [2.68, 2.7]}, "O": {"least_and_most_Bader_charge": [-1.37, -1.34]}}}, "step": {"wall's_area_in_the_cell_Å2": 26.8, "images'_energies_meV": [0, 36, 190, 389, 191, 73, 187, 389, 200, 36, 0], "share_of_the_step's_dipole_by_formal_charges": [0.0, 0.03, 0.12, 0.28, 0.46, 0.5, 0.56, 0.72, 0.88, 0.97, 1.0], "furthest_move": "O, by 1.25 Å", "order": "The cell's 2 moving rows go partly out of step.", "field_that_would_tilt_every_image_below_the_start_to_first_order_MV_per_cm": 13.0}}, "in_r²SCAN": {"lattice_Å": {"a": 5.371, "b": 5.152, "c": 5.024}, "tensile_stress_GPa": {"a": 7.4, "b": 8.6, "c": 0.0}, "change_of_polarisation_as_the_wall_passes_by_Berry_phases_µC_per_cm2": 145.3}, "in_PBEsol": {"lattice_Å": {"a": 5.347, "b": 5.134, "c": 4.996}, "tensile_stress_GPa": {"a": 7.8, "b": 8.5, "c": 0.0}, "change_of_polarisation_as_the_wall_passes_by_Berry_phases_µC_per_cm2": 139.7}, "band_edges": {"about": "On the k-mesh, with the potentials lined up in the middles of the domains.", "r²SCAN+rVV10": {"gap_of_a_single_domain_eV": 4.489, "gap_of_the_cell_with_walls_eV": 4.404, "shifts_of_its_valence_and_conduction_edges_eV": [-0.01, -0.09]}, "HSE06": {"gap_of_a_single_domain_eV": 5.594, "gap_of_the_cell_with_walls_eV": 5.509, "shifts_of_its_valence_and_conduction_edges_eV": [-0.01, -0.09]}}, "structure_in_r²SCAN+rVV10": {"about": "The atoms within 5.5 Å of the plane where the domains were joined, in Å.", "cell": [[5.005, 0.0, 0.0], [0.0, 5.356, 0.0], [-0.001, 0.0, 56.462]], "atoms": ["O 1.288 1.464 -4.949", "O 3.805 1.209 -4.949", "O 1.289 4.145 -5.302", "O 3.806 3.885 -5.302", "Hf 0.051 2.850 -3.924", "Zr 2.554 -0.172 -3.918", "O -0.636 1.953 -2.200", "O 1.858 0.672 -2.171", "O -0.622 4.633 -2.917", "O 1.870 3.350 -2.942", "Hf 0.014 0.181 -1.186", "Zr 2.515 2.498 -1.191", "O 1.259 1.399 0.202", "O 3.777 1.283 0.207", "O 1.232 3.962 -0.210", "O 3.750 4.076 -0.206", "Hf -0.010 2.859 1.183", "Zr 2.494 -0.180 1.188", "O 0.627 1.955 2.914", "O 3.140 0.671 2.939", "O 0.640 4.631 2.197", "O 3.152 3.349 2.168", "Hf -0.046 0.171 3.921", "Zr 2.456 2.505 3.916", "O 1.204 1.206 5.299", "O 3.722 1.466 5.299", "O 1.205 3.887 4.945", "O 3.722 4.142 4.946"]}, "run_times": ["r²SCAN+rVV10 relaxation of the unit cell in our DFT code, with starts or steps proposed by the learned potential PET-MAD, and its Berry phases, 2 runs (12 atoms): 55 to 82 s each on 8 vCPUs (AMD EPYC).", "r²SCAN+rVV10 relaxations and elastic bands of a clean wall in our DFT code, with starts or steps proposed by the learned potential PET-MAD and a rough term for long-range fields (132 atoms): 7,136 s on 16 vCPUs (AMD EPYC).", "r²SCAN+rVV10 single points in our DFT code, with a search for lower electronic states (132 atoms): 954 s on 16 vCPUs (AMD EPYC).", "LDA relaxation of the unit cell in our DFT code, with starts or steps proposed by the learned potential PET-MAD, and its Berry phases, 2 runs (12 atoms): 55 to 66 s each on 8 vCPUs (AMD EPYC).", "LDA single points in our DFT code, with a search for lower electronic states (132 atoms): 328 s on 16 vCPUs (AMD EPYC).", "HSE06 relaxation of the unit cell in our DFT code, with starts or steps proposed by the learned potential PET-MAD, 2 runs (12 atoms): 60 to 121 s each on 8 vCPUs (AMD EPYC).", "HSE06 single points in our DFT code, with a search for lower electronic states (132 atoms): 136 s on one H200.", "r²SCAN relaxation of the unit cell in our DFT code, with starts or steps proposed by the learned potential PET-MAD, and its Berry phases, 2 runs (12 atoms): 61 to 93 s each on 8 vCPUs (AMD EPYC).", "r²SCAN relaxations and elastic bands of a clean wall in our DFT code, with starts or steps proposed by the learned potential PET-MAD and a rough term for long-range fields (132 atoms): 7,551 s on 16 vCPUs (AMD EPYC).", "r²SCAN single points in our DFT code, with a search for lower electronic states (132 atoms): 1,349 s on 16 vCPUs (AMD EPYC).", "PBEsol relaxation of the unit cell in our DFT code, with starts or steps proposed by the learned potential PET-MAD, and its Berry phases, 2 runs (12 atoms): 62 to 85 s each on 8 vCPUs (AMD EPYC, Intel Xeon).", "PBEsol relaxations and elastic bands of a clean wall in our DFT code, with starts or steps proposed by the learned potential PET-MAD and a rough term for long-range fields (132 atoms): 5,992 s on 16 vCPUs (AMD EPYC).", "PBEsol single points in our DFT code, with a search for lower electronic states (132 atoms): 354 s on 16 vCPUs (AMD EPYC)."]}